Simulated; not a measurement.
{"formula": "Cs5Nb2S4Cl9", "space_group": "Immm", "property": "Bader charges", "method": {"name": "r²SCAN+rVV10, with Bader's analysis of the density", "program": "our DFT code", "known_error": "In our tests on over 100 crystals, our DFT code's and VASP's mean charges of an element differed by 0.01 e in the median, and by about 0.3 e at most, in perchlorates, where our DFT code's match a calculation with all the electrons."}, "notes": ["Sites are numbered by element in the order of the structure's list, and are given only where an element's atoms differ by 0.05 e or more.", "A Bader charge is not an oxidation state: in a salt it's usually smaller, and in an alloy it also counts how the atoms share the space.", "Our own script averages the atoms' charges, and gives any maximum of the density on a bond between two like atoms of a non-metal or metalloid to those atoms.", "The remaining notes are on the crystal's structure and ground state.", "The gap in r²SCAN+rVV10 is typically 20 to 30% too narrow, by our tests."], "structure": {"cell": {"a": 7.167, "b": 10.336, "c": 16.25}, "sites": [["Cs", "2a", 0, 0, 0], ["Cs", "8l", 0, 0.2798, 0.3369], ["Nb", "4j", 0.5, 0, 0.4106], ["S", "8n", 0.2475, 0.4029, 0], ["Cl", "2b", 0, 0.5, 0.5], ["Cl", "8l", 0, 0.254, 0.1295], ["Cl", "8m", 0.2596, 0, 0.2962]], "relaxed_in": "r²SCAN+rVV10", "starting_structure": "a calculated one from the Materials Project"}, "values": {"mean_charges_e": {"Cs": 0.86, "Nb": 1.91, "S": -0.39, "Cl": -0.73}, "charges_of_unlike_sites_e": {"Cl1": -0.86, "Cl2": -0.71, "Cl3": -0.71}, "mean_basin_volumes_Å3": {"Cs": 37.2, "Nb": 11.8, "S": 24.0, "Cl": 31.9}}, "ground_state": {"method": "r²SCAN+rVV10", "program": "our DFT code", "energy_above_hull_meV_per_atom": 0, "magnetic_order": "none"}, "run_times": {"this_property": ["Our DFT code, r²SCAN+rVV10 single point with Bader charges (20 atoms, 72 k-points): 18 s on 16 vCPUs (AMD EPYC)."]}}